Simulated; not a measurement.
{"formula": "Sc6InAl", "space_group": "P4/mmm", "property": "magnetic ground state among collinear orders", "method": {"name": "r²SCAN", "program": "dft", "known_error": "On metals with no moment on V to Ni or in an f shell in our tests, it told rightly whether a magnet has a net moment or is an antiferromagnet in 4 of 7, gave moments to 7 of 18 that have no magnetic order, and made weak magnets' moments several times too large. Its competing phases and elements may have used any of our builds. Put on one zero, their energies agreed within 0.13 meV per atom in nine of ten, but about one magnetic run in fifty ended in another state."}, "notes": ["The moments are spins alone, and a site's is that within a sphere whose radius is about 0.4 of its atom's shortest bond.", "A label such as Sc1 counts that element's sites, in the structure's order.", "The polarisation is averaged over about 0.1 eV.", "r²SCAN can give a metal moments that are too large, or that the real one lacks, and can choose the wrong order."], "caution": "Some of these results are doubtful; see the notes after them.", "structure": {"cell": {"a": 4.484, "c": 8.966}, "sites": [["Sc", "1a", 0, 0, 0], ["Sc", "1b", 0, 0, 0.5], ["Sc", "4i", 0, 0.5, 0.255], ["In", "1c", 0.5, 0.5, 0], ["Al", "1d", 0.5, 0.5, 0.5]], "relaxed_in": "r²SCAN", "starting_structure": "a calculated one from the Alexandria database"}, "values": {"magnetic_order": "ferromagnetic", "kind_of_order_is_decided_in_this_method": true, "net_moment_μB_per_formula_unit": 3.69, "magnetisation_T": 0.24, "site_moments_μB": {"Sc1": 0.44, "Sc2": 0.48, "Sc3": 0.45, "In": -0.07, "Al": -0.06}, "spin_polarisation_at_fermi_level_percent": 65, "list_of_orders": [{"order": "parallel spins", "energy_meV_per_magnetic_atom": 0}, {"order": "spins opposed in none of the Sc2–Sc3 pairs at 3.14 Å, half of the Sc1–Sc3 pairs at 3.20 Å and half of the Sc1–Sc2 pairs at 4.48 Å", "energy_meV_per_magnetic_atom": 10.3}, {"order": "spins opposed in half of the Sc2–Sc3 pairs at 3.14 Å, half of the Sc1–Sc3 pairs at 3.20 Å and all of the Sc1–Sc2 pairs at 4.48 Å (0.2 to 0.6 μB on Sc)", "energy_meV_per_magnetic_atom": 11.4}]}, "ground_state": {"method": "r²SCAN", "program": "dft", "energy_above_hull_meV_per_atom": 27}, "notes_on_the_results": {"notes": ["By their coarse meshes of k-points, the list's energies can be several meV off.", "This is the lowest state found from 17 collinear starts. The list's distances and energies, per Sc, are from rougher runs with fewer k-points, on the structure relaxed from parallel spins. With the two compared states relaxed and with the full k-points, the best other state (spins opposed in half of the Sc2–Sc3 pairs at 3.14 Å, half of Sc1–Sc3 at 3.20 Å and all of Sc1–Sc2 at 4.48 Å) lies 5.3 meV per Sc higher. The list leaves out further states, from +13.0 up."]}}